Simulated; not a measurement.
{"formula": "ZrO2", "space_group": "Fm-3m", "property": "a first look at the phonon spectrum and its stability", "method": {"name": "harmonic phonons in a learned potential, starting from the crystal as relaxed in r²SCAN", "program": "the learned potential PET-MAD", "settings": {"potential": "PET-MAD"}, "run_in": "PET-MAD", "by_quantity": ["highest phonon at Γ without LO–TO splitting: PET-MAD, harmonic, on a structure that the potential relaxed and DFT didn't"], "in_general": "The potential, and not DFT, relaxes the crystal. Force constants come from moving each atom in a supercell. A potential has no electric fields or spins, so the LO–TO splitting is missing. In PET-MAD, 14 of 217 non-magnetic crystals known at room temperature have imaginary modes, and nine in ten of the stable ones' entropies lie within 8% of measured ones (CRC Handbook; Robie and Hemingway, 1995). The potential gives the forces, and no DFT is run. Our own scripts relax the crystal, and find the force constants and frequencies at the calculated wavevectors. phonopy interpolates, and the scripts sum over its modes.", "caveats": ["Pure ZrO₂ is cubic only when very hot. Cubic crystals measured at room temperature usually hold Y or Ca, with O vacancies. This is the pure oxide."]}, "notes": ["Harmonic phonons in the learned potential PET-MAD, which learned r²SCAN, from moving each atom in a supercell at least 14 Å across. The potential itself relaxed the crystal, to 10.94 Å³ per atom, and every value here is for that structure, which DFT didn't relax. The potential has no electric fields, so a polar insulator's LO–TO splitting is missing, and the top of its spectrum may be too low.", "Dispersion: every mode's frequency in cm⁻¹ along three lines from Γ, in the reciprocal axes of the conventional cell, up to the wave that doubles the primitive cell. A point with * is interpolated."], "caution": "Some of these results are doubtful; see the notes after them.", "values": {"has_no_imaginary_phonon_by_a_learned_potential": false, "lowest_optical_phonon_at_Γ_(negative_if_imaginary)_by_a_learned_potential_in_cm⁻¹": 245, "highest_phonon_at_Γ_without_the_LO_shift_by_a_learned_potential_in_cm⁻¹": 577, "lowest_phonon_among_the_waves_that_double_the_cell_(negative_if_imaginary)_by_a_learned_potential_in_cm⁻¹": -204, "most_imaginary_phonon_(negative_or_0_if_there_is_none)_by_a_learned_potential_in_cm⁻¹": -204, "top_of_the_phonon_spectrum_by_a_learned_potential_in_cm⁻¹": 701, "mean_phonon_frequency_by_a_learned_potential_in_cm⁻¹": null, "ratio_of_the_lowest_phonon_gap's_upper_edge_to_its_lower_(1_if_there_is_no_gap)_by_a_learned_potential": null, "zero-point_energy_by_a_learned_potential_in_meV_per_atom": null, "vibrational_entropy_at_298_K_by_a_learned_potential_in_J/(K·mol_of_atoms)": null, "harmonic_heat_capacity_at_298_K_by_a_learned_potential_in_J/(K·mol_of_atoms)": null}, "structure": {"cell": {"a": 5.089}, "sites": [["Zr", "4a", 0, 0, 0], ["O", "8c", 0.25, 0.25, 0.25]], "relaxed_in": "r²SCAN", "starting_structure": "a measured one from the Crystallography Open Database"}, "notes_on_the_results": {"notes": ["Stability: there are imaginary modes at 2 of the 8 wavevectors that were calculated. The lowest mode is 204i cm⁻¹ at X. It has 100% of its kinetic energy on O, and moves the atoms mostly along the wavevector. O moves furthest. So in this potential the crystal would distort at 0 K. A potential can invent such a mode, and only DFT can settle it.", "At Γ the optical modes are at 245 (×3) and 577 (×3) cm⁻¹. The whole spectrum's top is 701 cm⁻¹.", "On the zone's boundary, where a wave doubles the cell, the lowest mode at each point is 204i cm⁻¹ at X and 120 cm⁻¹ at L.", "The following don't count as values, since they need every mode to be real. With every imaginary mode, which is 1.2% of all, taken as a real one of the same size, the sums over the zone give a mean frequency of 362 cm⁻¹, a zero-point energy of 67.4 meV per atom, and at 298 K an entropy of 18.5 and a heat capacity of 19.0 J/(K·mol of atoms).", "Along (ζ, 0, 0), ζ = 0: 0 (×3), 245 (×3), 577 (×3); ζ = 1/4*: 55 (×2), 151, 276 (×2), 495, 540, 572 (×2); ζ = 1/2: 106 (×2), 254 (×2), 273, 425, 567 (×2), 681; ζ = 3/4*: 126 (×2), 188, 261 (×2), 345, 562 (×2), 698; ζ = 1: 204i, 135 (×2), 300 (×2), 361, 555 (×2), 690.", "Along (ζ, ζ, 0), ζ = 0: as above; ζ = 1/4*: 83, 97, 181, 296, 308, 533, 542, 574, 599; ζ = 1/2: 118, 159, 233, 268, 419, 443, 465, 575, 640; ζ = 3/4*: 95i, 140, 209, 276, 338, 376, 526, 560, 666; ζ = 1: 204i, 135 (×2), 300 (×2), 361, 555 (×2), 690.", "Along (ζ, ζ, ζ), ζ = 0: as above; ζ = 1/8*: 68 (×2), 110, 269 (×2), 467, 565, 567 (×2); ζ = 1/4: 107 (×2), 199, 314 (×2), 530, 546 (×2), 665; ζ = 3/8*: 117 (×2), 251, 364 (×2), 501, 520 (×2), 665; ζ = 1/2: 120 (×2), 268, 399 (×2), 500 (×2), 507, 600."], "on_the_method": {"caveats": ["Stability: there are imaginary modes at 2 of the 8 wavevectors that were calculated.", "The following don't count as values, since they need every mode to be real. With every imaginary mode, which is 1.2% of all, taken as a real one of the same size, the sums over the zone give a mean frequency of 362 cm⁻¹, a zero-point energy of 67.4 meV per atom, and at 298 K an entropy of 18.5 and a heat capacity of 19.0 J/(K·mol of atoms)."]}}, "run_times": {"this_calculation": ["The learned potential PET-MAD, relaxation, and finite-displacement phonons in a supercell (192 atoms, 18 displacements): 27 s on 4 vCPUs (AMD EPYC).", "phonopy, phonon spectrum and thermal properties from given force constants (3 atoms): 2 s on 4 vCPUs (Intel Xeon).", "phonopy, phonon dispersion from given force constants (3 atoms): 1 s on 4 vCPUs (Intel Xeon).", "Together these used 2.0 vCPU-minutes."]}}